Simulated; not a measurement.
{"formula": "Cu2HgSiTe3Se", "space_group": "Cm", "property": "infrared spectrum", "method": {"name": "r²SCAN+rVV10, from the harmonic vibrations at Γ and the Born charges, with the response to a field in r²SCAN", "program": "dft", "known_error": "In our tests of r²SCAN on 200 measured infrared and Raman lines of 41 crystals, half of the frequencies were within 1.6% and nine in ten within 7%, soft ones worst, but no intensity was compared with a measurement."}, "notes": ["By symmetry, the optical modes are 12A′ + 9A″, seen in both Raman and infrared spectra.", "Only a few kinds of bond are examined in naming a mode's motion, so it may also stretch others.", "The lines are at their harmonic, transverse frequencies. Stability away from Γ wasn't calculated. Intensities are areas, averaged over directions and for a mole of the formula as it's written. A relative one has the largest as 100. Brackets give the direction of the field that is absorbed. Only the main shares of the kinetic energy are given.", "The remaining notes are on the crystal's structure and ground state.", "r²SCAN+rVV10 puts Cu's and Ag's filled d levels too high, so such a compound's gap is typically 0.6 to 1.1 eV too narrow, and can close.", "With spin–orbit coupling a gap in r²SCAN+rVV10 is usually too narrow, so it needn't be nearer the real one than the gap without."], "caution": "Some of these results are doubtful; see the notes after them.", "structure": {"cell": {"a": 8.51, "b": 8.543, "c": 7.121, "beta": 126.05}, "sites": [["Cu", "4b", 0, 0.2365, 0], ["Hg", "2a", 0.5011, 0, 0.4891], ["Si", "2a", 0.0069, 0, 0.4757], ["Te", "2a", 0.6368, 0, 0.2091], ["Te", "4b", 0.1328, 0.2275, 0.7585], ["Se", "2a", 0.0989, 0, 0.2275]], "relaxed_in": "r²SCAN+rVV10", "starting_structure": "a calculated one from the Open Quantum Materials Database"}, "values": {"infrared_active_lines": 21, "strongest_line_cm-1": null}, "ground_state": {"method": "r²SCAN+rVV10", "program": "dft", "energy_above_hull_meV_per_atom": 23, "magnetic_order": "none"}, "notes_on_the_results": {"notes": ["In r²SCAN+rVV10 the least direct gap is only 0.26 eV, under our limit of 0.3 eV, below which the response to a field may not be converged. So the spectrum's numbers are only as calculated, and none but the number of lines counts as a value.", "The second strongest line, at 376 cm⁻¹, is 85% as strong as the strongest, so a small error could make them change places.", "The Born charges, as means over directions and each element's atoms, are 0.89 for Cu, 2.90 for Hg, 2.30 for Si, −1.57 for Te and −2.27 for Se. A line's dipole needn't follow from the mean Born charges, since their principal values run from 2.26 to 3.27 for Hg, from −2.59 to −0.73 for Te and from −3.47 to −1.48 for Se.", "The highest longitudinal wave lies at 382 cm⁻¹.", "Spin–orbit coupling closes the gap in r²SCAN+rVV10, so these values, which leave it out, may be far off."]}, "run_times": {"this_property": ["r²SCAN+rVV10 finite-difference Γ-point phonons with their ground state (8 atoms, 200 k-points): 5.0 min on 16 vCPUs (AMD EPYC).", "r²SCAN DFPT permittivity and Born charges with their ground state (8 atoms, 200 k-points, further k-points of its own for the field's response): 10 s on one H100 GPU.", "Together these used 81 vCPU-minutes and 10 s of an H100."]}}